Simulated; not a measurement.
{"formula": "SrTeO4", "space_group": "C2/c", "property": "Bader charges", "method": {"name": "r²SCAN, with Bader's analysis of the density", "program": "our DFT code", "known_error": "In our tests on over 100 crystals, our DFT code's and VASP's mean charges of an element differed by 0.01 e in the median, and by about 0.3 e at most, in perchlorates, where our DFT code's match a calculation with all the electrons."}, "notes": ["A Bader charge is not an oxidation state: in a salt it's usually smaller, and in an alloy it also counts how the atoms share the space.", "Our own script averages the atoms' charges, and gives any maximum of the density on a bond between two like atoms of a non-metal or metalloid to those atoms.", "The values leave out spin–orbit coupling.", "The remaining notes are on the crystal's structure and ground state.", "The gap in r²SCAN is typically 20 to 30% too narrow, by our tests."], "values": {"mean_charges_e": {"Sr": 1.68, "Te": 3.33, "O": -1.25}, "mean_basin_volumes_Å3": {"Sr": 17.4, "Te": 9.3, "O": 14.8}}, "structure": {"cell": {"a": 7.354, "b": 11.377, "c": 4.992, "beta": 124.59}, "sites": [["Sr", "4e", 0, 0.1489, 0.25], ["Te", "4e", 0, 0.587, 0.25], ["O", "8f", 0.1561, 0.3039, 0.6868], ["O", "8f", 0.1932, 0.4603, 0.2066]], "relaxed_in": "r²SCAN", "starting_structure": "a calculated one from the Alexandria database"}, "ground_state": {"method": "r²SCAN", "program": "our DFT code", "energy_above_hull_meV_per_atom": 80, "magnetic_order": "none"}, "notes_on_the_results": {"notes": ["The remaining notes are on the crystal's structure and ground state.", "The crystal lies 80 meV per atom above another structure of this formula, a measured one (COD 2020520) in space group Pbcn."]}, "run_times": {"this_property": ["Our DFT code, r²SCAN single point with Bader charges (12 atoms, 240 k-points): 39 s on 4 vCPUs (Intel Xeon)."]}}